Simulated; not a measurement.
{"formula": "LaAu2Zn5", "space_group": "Immm", "property": "orbital make-up of the electronic states", "method": {"name": "r²SCAN, with Löwdin's projections of the states", "program": "our DFT code", "known_error": "In our tests on 61 crystals, our DFT code and VASP agreed within 0.05 eV on a centre and 1 point on a share nine times in ten, but another choice of orbitals often changes a share by 10 to 60% of itself, and typically moves a centre by 0.1 eV, or by 0.3 for an early metal's d and 0.7 for a metal's p."}, "notes": ["Our DFT code projects the states on free atoms' orbitals, made orthogonal by Löwdin's method, and our own script averages over energy, so counts and shares are approximate.", "A shell's centre is the mean energy of the middle 80% of its filled states, over all its element's atoms, and its marks are the means around their 10% and 90% points. Its count includes its share of the bonds, so a formally empty shell has one too.", "In our tests against measurement (in arXiv:1505.05245 and arXiv:2007.11150), r²SCAN put the d states of Zn and Cd 1.6 to 3.2 eV too high.", "Energies are from the Fermi level, and states are counted down to −12 eV, or −17 for La 5d and Zn 3d. A shell may have gaps between its marks, so its centre is a mean and needn't be a level. Weight in a distant band can pull a mark far out, and the centre too.", "Densities of states are of both spins, and are converged to about 5%, except beside narrow peaks and in dips. Those at the Fermi level are averaged over about 0.1 eV, so beside a steep edge they take in its tail.", "The d shell of La is wide enough to take in part of the neighbours' states, so its weight in the filled states and at the Fermi level can be too high.", "The f shell of La is empty in the free atom, so its count is mixed in from other states, and its weight in the filled states and at the Fermi level depends much on the projection.", "These states are calculated without spin–orbit coupling, which would split Au 5d."], "caution": "Some of these results are doubtful; see the notes after them.", "structure": {"cell": {"a": 4.125, "b": 7.225, "c": 10.025}, "sites": [["La", "2a", 0, 0, 0], ["Au", "4j", 0.5, 0, 0.2466], ["Zn", "2d", 0.5, 0, 0.5], ["Zn", "8l", 0, 0.1814, 0.3665]], "relaxed_in": "r²SCAN", "starting_structure": "a calculated one from the Alexandria database"}, "values": {"filled_shells": {"La 5d": {"electrons_per_atom": 2.6, "centre_eV": -2.28, "lower_mark_eV": -6.3, "upper_mark_eV": -0.3}, "La 4f": {"electrons_per_atom": 0.2, "centre_eV": -1.75, "lower_mark_eV": -5.6, "upper_mark_eV": -0.1}, "Au 5d": {"electrons_per_atom": 9.7, "centre_eV": -5.1, "lower_mark_eV": -6.8, "upper_mark_eV": -4.0}, "Zn 3d": {"electrons_per_atom": 10.0, "centre_eV": -7.48, "lower_mark_eV": -8.0, "upper_mark_eV": -6.8}}, "states_at_the_fermi_level_per_eV_per_atom": 0.44, "mean_states_per_eV_per_atom_in_ranges_from_the_fermi_level": {"−1.5 to 0 eV": 0.38, "−0.3 to 0 eV": 0.42, "0 to 0.3 eV": 0.46, "0 to 1.5 eV": 0.37}, "shares_at_the_fermi_level_percent": {"La 5d": 27, "La 4f": 4, "Au 5d": 4, "Zn 3d": 1, "the rest": 64}, "states_at_the_fermi_level_per_eV_per_atom_of_its_element": {"La 5d": 0.97, "La 4f": 0.14, "Au 5d": 0.068, "Zn 3d": 0.007}}, "ground_state": {"method": "r²SCAN", "program": "our DFT code", "energy_above_hull_meV_per_atom": 36, "magnetic_order": "none"}, "notes_on_the_results": {"notes": ["Within 1.5 eV of the Fermi level the density of states, per eV and atom and averaged over about 0.1 eV, is highest (0.46) at +0.15 eV. Within 1.5 eV of the Fermi level it is lowest (0.27) at −1.45 eV.", "The rest of the states lies in shells that aren't named, such as most elements' outer s, or in no orbital, as between the atoms. At the Fermi level it is so large that the named shells are a poor description. Most metals' empty p shells aren't projected on, so their neighbours' counts and shares take in part of that weight."]}, "run_times": {"this_property": ["Our DFT code, r²SCAN single point with density of states (8 atoms, 10×10×10 k-mesh, 18×18×18 k-mesh for the density of states): 51 s on 16 vCPUs (AMD EPYC)."]}}